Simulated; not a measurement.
{"formula": "K2U7O22", "space_group": "Pbam", "property": "orbital make-up of the electronic states", "method": {"name": "r²SCAN, with Löwdin's projections of the states", "program": "our DFT code", "known_error": "In our tests on 61 crystals, our DFT code and VASP agreed within 0.05 eV on a centre and 1 point on a share nine times in ten, but another choice of orbitals often changes a share by 10 to 60% of itself, and typically moves a centre by 0.1 eV, or by 0.3 for an early metal's d and 0.7 for a metal's p."}, "notes": ["Our DFT code projects the states on free atoms' orbitals, made orthogonal by Löwdin's method, and our own script averages over energy, so counts and shares are approximate.", "A shell's centre is the mean energy of the middle 80% of its filled states, over all its element's atoms, and its marks are the means around their 10% and 90% points. Its count includes its share of the bonds, so a formally empty shell has one too.", "What a shell has below the lowest energy that is counted, as in the 2s bands of N, O and F, is left out, so its count can be short.", "Energies are from the valence-band top, and states are counted down to −12 eV, or −17 for K 3p. A shell may have gaps between its marks, so its centre is a mean and needn't be a level. Weight in a distant band can pull a mark far out, and the centre too.", "In reality the 5f states of U are much changed by spin–orbit coupling and by correlation, which are left out, so their figures are only a rough guide.", "The shares of the highest filled and the lowest empty state are means over any states that are degenerate with them. Those within 0.3 eV can differ, since a flatter band nearby can outweigh that state.", "The rest of the states lies in shells that aren't named, such as most elements' outer s, or in no orbital, as between the atoms. Most metals' empty p shells aren't projected on, so their neighbours' counts and shares take in part of that weight.", "The d shell of U is wide enough to take in part of the neighbours' states, so its weight in the filled states can be too high.", "The remaining notes are on the crystal's structure and ground state.", "Where empty 5f levels set the gap, that in r²SCAN can be far narrower than a hybrid functional's, and we haven't tested it against measurement.", "With spin–orbit coupling a gap in r²SCAN is usually too narrow, so it needn't be nearer the real one than the gap without."], "caution": "The crystal's structure or ground state is in some doubt; see the notes after the results.", "values": {"filled_shells": {"K 3p": {"electrons_per_atom": 6.0, "centre_eV": -11.61, "lower_mark_eV": -12.0, "upper_mark_eV": -11.4}, "U 6d": {"electrons_per_atom": 1.6, "centre_eV": -3.54, "lower_mark_eV": -4.6, "upper_mark_eV": -2.1}, "U 5f": {"electrons_per_atom": 2.5, "centre_eV": -2.12, "lower_mark_eV": -3.5, "upper_mark_eV": -0.7}, "O 2p": {"electrons_per_atom": 4.4, "centre_eV": -2.59, "lower_mark_eV": -4.3, "upper_mark_eV": -0.9}}, "shares_within_0.3_eV_of_the_valence_band_top_percent": {"O 2p": 67, "U 5f": 24, "U 6d": 1, "the rest": 9}, "shares_within_0.3_eV_of_the_conduction_band_bottom_percent": {"U 5f": 98, "O 2p": 2}, "shares_of_the_highest_filled_state_percent": {"O 2p": 65, "U 5f": 24, "U 6d": 1, "the rest": 10}, "shares_of_the_lowest_empty_state_percent": {"U 5f": 99, "O 2p": 1}}, "structure": {"cell": {"a": 6.957, "b": 19.675, "c": 7.262}, "sites": [["K", "4g", 0.1905, 0.3129, 0], ["U", "2b", 0, 0, 0.5], ["U", "4g", 0.2294, 0.044, 0], ["U", "4h", 0.023, 0.7839, 0.5], ["U", "4h", 0.0532, 0.5968, 0.5], ["O", "4e", 0, 0, 0.193], ["O", "4g", 0.1095, 0.1232, 0], ["O", "4g", 0.1647, 0.461, 0], ["O", "4h", 0.0689, 0.0938, 0.5], ["O", "4h", 0.163, 0.3262, 0.5], ["O", "4h", 0.193, 0.4867, 0.5], ["O", "4h", 0.205, 0.6929, 0.5], ["O", "8i", 0.0247, 0.7803, 0.251], ["O", "8i", 0.0805, 0.5928, 0.241]], "relaxed_in": "r²SCAN", "starting_structure": "a calculated one from the Materials Project"}, "ground_state": {"method": "r²SCAN", "program": "our DFT code", "energy_above_hull_meV_per_atom": 9, "magnetic_order": "none"}, "notes_on_the_results": {"notes": ["The highest energy at which K 3p holds most of the states is −11.22 eV, and the next band begins 6.00 eV above that.", "The remaining notes are on the crystal's structure and ground state.", "The ground state's band edges weren't searched for again with spin–orbit coupling, so its gap with that may be too wide."]}, "run_times": {"this_property": ["Our DFT code, r²SCAN single point with density of states (62 atoms, 48 k-points, 192-point k-mesh for the density of states): 11 min on 16 vCPUs (Intel Xeon)."]}}